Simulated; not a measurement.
{"formula": "Rb2K2HgP2", "space_group": "R-3m", "property": "effective masses", "method": {"name": "r²SCAN+rVV10 without spin–orbit coupling or phonons, as the bare bands' conductivity masses, averaged over each edge's carriers at 300 K", "program": "The DFT code and BoltzTraP2 26.3.1", "known_error": "In our tests against HSE06 with spin–orbit coupling, r²SCAN's mean masses were 8% off for the electrons of 12 semiconductors and 13% off for the holes of nine, which were mostly too light."}, "notes": ["A carrier's mass is the harmonic mean over directions.", "The distance to the next band is the least at one k-point, among the states within 0.1 eV of the edge.", "Coordinates of k are in the reciprocal axes of the conventional cell.", "The remaining notes are on the crystal's structure and ground state.", "Without spin–orbit coupling, a narrow gap in r²SCAN+rVV10 of a compound of Sb, Te, Hg or Tl can be too wide as well as too narrow."], "structure": {"cell": {"a": 5.681, "c": 27.917}, "sites": [["Rb", "6c", 0, 0, 0.2065], ["K", "6c", 0, 0, 0.3862], ["Hg", "3a", 0, 0, 0], ["P", "6c", 0, 0, 0.0854]], "relaxed_in": "r²SCAN+rVV10", "starting_structure": "a calculated one, made by putting other elements into a structure from the Materials Project or the Crystallography Open Database and relaxing it with the learned potential PET-OMat"}, "values": {"electron_mass_mₑ": 0.32, "electron_masses_by_direction_mₑ": {"in the ab plane": 0.35, "along c": 0.28}, "electron_density_of_states_mass_mₑ": 0.32, "effective_density_of_conduction_states_at_300_K_per_cm3": 4.5e+18, "conduction_bottom_at": "Γ", "distance_to_the_next_conduction_band_eV": 1.57, "hole_mass_mₑ": 2.5, "hole_masses_by_direction_mₑ": {"in the ab plane": 2.4, "along c": 2.7}, "hole_density_of_states_mass_mₑ": 5.3, "effective_density_of_valence_states_at_300_K_per_cm3": 3.1e+20, "valence_top_at": "zone-boundary point k = (0.5, 0, 0.5)", "distance_to_the_next_valence_band_eV": 0.14}, "ground_state": {"method": "r²SCAN+rVV10", "program": "dft", "energy_above_hull_meV_per_atom": 2, "magnetic_order": "none"}, "run_times": {"this_property": ["r²SCAN+rVV10 single point with band energies, 2 runs (7 atoms, 32 k-points): 7 s (bands at 32 k-points) and 13 s (bands at 18 k-points) on 4 vCPUs.", "r²SCAN+rVV10 single point with band energies, 4 runs (7 atoms, 32 k-points): from 4 s (bands at 146 k-points) to 9 s (bands at 320 k-points) on 16 vCPUs, summing to 25 s.", "BoltzTraP2, band interpolation and Boltzmann transport (7 atoms, 3 bands, 359 irreducible k-points): 11 s on 4 vCPUs (Intel Xeon).", "Together these used 8.7 vCPU-minutes."]}}